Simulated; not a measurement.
{"formula": "Sc2CoRh", "space_group": "P4/mmm", "property": "electric field gradients and quadrupole couplings", "method": {"name": "r²SCAN", "program": "dft", "known_error": "In our tests on 74 crystals, none a known magnet or with a U, 83 quadrupole couplings lay typically 10% from the measured ones, but small ones can be far off, and in four salts with nearly degenerate d orbitals Fe's Mössbauer splittings were mostly 1.6 to 3 times too large."}, "notes": ["The gradients are for atoms at rest. Vzz is the tensor's principal value of largest size. A coupling is the size of eQVzz/h, for the isotope's tabulated quadrupole moment Q (Stone, IAEA, INDC(NDS)-0833, 2021).", "The gradients are those of the magnetic state, whose order, uneven filling of the orbitals or slight distortion can give a site a gradient or an asymmetry that the structure's symmetry forbids. Where it makes a site's atoms differ, the largest is given. An NQR line leaves out the hyperfine field of that order, which would split it.", "The remaining notes are on the crystal's structure and ground state.", "r²SCAN puts the magnetic metals Cr, Fe and Co too low in energy beside many of their compounds, so one that has been made can seem unstable, most of all where that element is among its competing phases.", "r²SCAN can give a metal moments that are too large, or that the real one lacks, and can choose the wrong order."], "caution": "Some of these results are doubtful; see the notes after them.", "structure": {"cell": {"a": 4.514, "c": 3.165}, "sites": [["Sc", "2e", 0, 0.5, 0.5], ["Co", "1a", 0, 0, 0], ["Rh", "1c", 0.5, 0.5, 0]], "relaxed_in": "r²SCAN", "starting_structure": "a calculated one from the Alexandria database"}, "values": {"sites": {"Sc": {"Vzz_1e21_V_per_m2": -1.14, "asymmetry": 0.67, "Vzz_axis": "at right angles to c", "isotope": "45Sc", "quadrupole_coupling_size_MHz": 6.08, "highest_NQR_line_MHz": 1.24}, "Co": {"Vzz_1e21_V_per_m2": -0.37, "asymmetry": 0.0, "isotope": "59Co", "quadrupole_coupling_size_MHz": 3.72, "highest_NQR_line_MHz": 0.798}, "Rh": {"Vzz_1e21_V_per_m2": 0.75, "asymmetry": 0.0}}}, "ground_state": {"method": "r²SCAN", "program": "dft", "energy_above_hull_meV_per_atom": 3, "magnetic_order": "antiferromagnetic"}, "notes_on_the_results": {"notes": ["At Co and Rh, a coarser mesh of k-points may change the gradient by up to a quarter, or by 0.04 × 10²¹ V/m² where it is small."]}, "run_times": {"this_property": ["r²SCAN single point with electric field gradients, 2 runs (8 atoms, spin-polarised): 13 s (1,372 k-points) and 23 s (2,916 k-points) on 16 vCPUs (AMD EPYC)."]}}